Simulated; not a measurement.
{"material": "amorphous Si₂₅Te₅₀S₂₅", "nominal_atomic_percent": {"S": 25.0, "Si": 25.0, "Te": 50.0}, "how_its_cells_were_made": "A learned potential (a NEP) cooled 6 melts of about 100 atoms (starting temperature 1200 K) at 0.7 K/ps, under 0.3 GPa, and another, PET-MAD, annealed them. VASP, in r²SCAN+rVV10 without spin, then relaxed each glass's atoms and volume at 0 K. The melts were cooled under a load, which was chosen to bring six trial glasses near their measured densities. So fast a quench leaves more disorder than a real glass has, and the composition may really crystallise or unmix.", "cell": "Number 4 of 6. One cell's values scatter about the glass's.", "atoms_in_the_cell": {"S": 25, "Si": 25, "Te": 50}, "structure": {"method": "A learned potential's quench, last relaxed in r²SCAN+rVV10 by our DFT code.", "cubic_cell_side_angstrom": 14.976, "positions_angstrom": {"S": [[5.09, 7.91, 5.13], [0.96, 2.05, 3.7], [2.96, 4.85, 4.24], [5.2, 14.76, 12.74], [6.75, 5.45, 6.38], [5.96, 8.19, 8.52], [9.5, 10.42, 2.33], [10.48, 3.13, 8.1], [12.16, 4.72, 5.21], [4.62, 0.02, 6.86], [0.61, 4.37, 6.43], [6.38, 5.5, 2.74], [6.13, 1.53, 9.76], [8.53, 7.53, 4.05], [2.7, 8.77, 9.92], [0.67, 6.1, 9.95], [8.25, 14.79, 5.49], [14.85, 14.15, 12.12], [3.54, 5.78, 7.72], [5.3, 3.0, 12.95], [9.17, 3.53, 5.01], [9.72, 13.89, 2.43], [12.78, 13.61, 9.47], [6.7, 12.77, 2.81], [6.34, 11.86, 6.3]], "Si": [[8.2, 12.92, 6.54], [4.57, 0.28, 8.98], [11.13, 3.89, 11.75], [14.93, 13.67, 14.19], [7.89, 14.42, 3.42], [6.68, 6.58, 4.56], [4.85, 1.52, 11.48], [2.22, 5.75, 6.04], [10.9, 3.79, 3.76], [8.52, 12.23, 1.79], [4.72, 8.17, 10.29], [5.24, 6.85, 6.99], [5.87, 1.27, 14.13], [14.0, 1.14, 4.05], [13.39, 12.77, 11.37], [14.36, 12.86, 8.21], [14.77, 4.64, 11.26], [2.06, 7.16, 11.21], [11.72, 4.2, 9.49], [0.95, 4.08, 4.33], [4.76, 12.88, 7.28], [10.42, 4.52, 6.46], [9.34, 9.82, 0.28], [8.25, 6.45, 2.22], [0.44, 7.66, 3.39]], "Te": [[11.33, 12.69, 12.78], [8.82, 0.76, 11.93], [13.55, 9.37, 3.24], [14.26, 10.44, 11.03], [11.44, 1.42, 12.28], [0.59, 14.77, 7.09], [3.53, 11.78, 14.96], [3.13, 11.43, 3.84], [11.8, 12.41, 5.15], [2.26, 13.86, 3.04], [9.55, 10.97, 5.75], [11.69, 9.52, 14.33], [8.95, 4.66, 12.77], [1.2, 8.03, 5.78], [12.6, 13.43, 0.22], [13.29, 1.22, 6.45], [0.8, 7.78, 13.31], [8.29, 1.1, 14.66], [2.28, 6.24, 0.07], [1.58, 3.66, 12.74], [12.05, 7.81, 1.52], [10.1, 4.83, 1.59], [8.11, 11.84, 14.33], [7.8, 7.79, 0.13], [12.34, 6.46, 8.51], [8.38, 11.54, 10.08], [8.12, 6.08, 10.61], [8.97, 13.83, 8.75], [0.77, 11.47, 0.05], [5.98, 9.76, 11.8], [2.65, 1.37, 10.23], [9.91, 6.84, 7.32], [4.37, 9.35, 14.01], [1.29, 0.61, 0.19], [14.49, 5.39, 2.73], [9.86, 8.11, 11.62], [10.56, 9.8, 9.64], [13.59, 11.01, 6.69], [4.31, 6.05, 11.58], [13.93, 2.93, 9.65], [14.41, 13.73, 3.22], [2.77, 11.51, 6.61], [2.54, 8.17, 2.01], [4.88, 12.87, 9.77], [12.06, 1.86, 2.58], [1.22, 11.8, 9.58], [14.57, 2.67, 14.39], [12.91, 5.4, 12.81], [6.96, 1.74, 2.81], [4.68, 1.19, 1.39]]}}, "density": {"method": "The volume that VASP's r²SCAN+rVV10 gave after the learned potential's quench.", "known_error": "It was about 4% under the measured density in 32 chalcogenide glasses and films.", "g_per_cm3": 3.9}, "thermal_conductivity": {"method": "Calculated by the harmonic theory of Allen and Feldman, in r²SCAN+rVV10 without spin, by our plane-wave PAW DFT code. That relaxed the cell's atoms again at its volume, to 0.003 eV/Å, and found its force constants by perturbation theory, at 300 eV and Γ. They were interpolated to 4×4×4 wavevectors, with the long-ranged forces of the Born charges. A mode's diffusivity sums its couplings to the others by the heat flux, and we gave that sum's delta function a Gaussian's standard deviation of 0.47 meV, which is four spacings of the lower half of the modes. The modes have Bose–Einstein statistics, and the structure is frozen at every temperature. Anharmonicity, the long free paths of sound waves, any electrons' heat and a film's interfaces are left out.", "known_error": "It usually reads low, and it failed its check on changes. For about 35 chalcogenide glasses and films at room temperature, it gave a median of about 0.75 of the measured value, and 0.6 to 1.15 for eight in ten. Most bulk selenides read about 0.7, as did Ge₂Sb₂Te₅, the best-measured film, while one laboratory's films and two Te-rich glasses mostly read high. It followed the changes among bulk Ge–Ga–Se glasses, but among like tellurides it did worse than assuming none. Other temperatures are unchecked, and many such glasses soften or crystallise below 600 K.", "at_300_k_w_per_m_k": 0.109, "along_x_y_and_z_at_300_k_w_per_m_k": [0.108, 0.0923, 0.125], "by_temperature_w_per_m_k": {"100 K": 0.0979, "150 K": 0.103, "200 K": 0.106, "250 K": 0.107, "300 K": 0.109, "400 K": 0.11, "500 K": 0.111, "600 K": 0.111}}, "dielectric_response": {"method": "Perturbation theory in r²SCAN+rVV10 by our DFT code, on one shifted k-point, with the ions' part from the harmonic modes at Γ. One soft mode can dominate that part in a cell.", "known_error": "These weren't checked against measurements, and defect levels in a quenched cell's gap can inflate them. In 99 chalcogenide cells the electronic constant was a median 6% above that of a method in VASP, and the static one 9%.", "electronic_dielectric_constant": 7.06, "static_dielectric_constant": 9.06, "mean_born_charges_e": {"S": -1.53, "Si": 2.29, "Te": -0.38}}, "run_times": ["r²SCAN+rVV10 relaxation, perturbation theory with a field and Allen–Feldman sums in our DFT code (100 atoms): 802 s on 16 vCPUs (AMD EPYC)."]}